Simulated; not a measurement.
{"formula": "C12H10CuN4O4", "space_group": "P2_1/c", "property": "effective masses", "method": {"name": "r²SCAN+rVV10 without spin–orbit coupling or phonons, as the bare bands' conductivity masses, averaged over each edge's carriers at 300 K", "program": "The DFT code and BoltzTraP2 26.3.1"}, "notes": ["A carrier's mass is the harmonic mean over directions.", "The distance to the next band is the least at one k-point, among the states within 0.1 eV of the edge.", "A density-of-states mass is that of one band with both spins which would hold as many carriers.", "The moments are held in their order, which a real crystal may have lost at 300 K. Another order, even of nearly the same energy, can halve or double a heavy mass.", "Values are capped at 50 mₑ. A heavier mass is only rough, and the interpolation's noise can make it far too light.", "The remaining notes are on the crystal's structure and ground state.", "Without a U, the gap in r²SCAN+rVV10 of a compound with moments on an open d shell can be several times too narrow.", "r²SCAN+rVV10 can choose the wrong magnetic order, or give one to a crystal that really has none."], "caution": "Some of these results are doubtful; see the notes after them.", "values": {"electron_mass_mₑ": "over 50", "electron_masses_by_direction_mₑ": {"along b": "over 50", "at 7° from c": "over 50", "at 7° from the normal to the bc plane": "over 50"}, "electron_density_of_states_mass_mₑ": 20, "effective_density_of_conduction_states_at_300_K_per_cm3": 2.3e+21, "conduction_bottom_at": "Γ", "distance_to_the_next_conduction_band_of_its_spin_eV": 0.0, "distance_to_the_conduction_bottom_of_the_other_spin_eV": 0.83, "hole_mass_mₑ": 11, "hole_masses_by_direction_mₑ": {"along b": 7.0, "at 5° from [101]": 10, "at 22° from a": 24}, "hole_density_of_states_mass_mₑ": 4.0, "effective_density_of_valence_states_at_300_K_per_cm3": 2e+20, "valence_top_at": "Γ", "distance_to_the_next_valence_band_of_its_spin_eV": 0.0, "distance_to_the_valence_top_of_the_other_spin_eV": 0.11}, "structure": {"cell": {"a": 8.054, "b": 5.754, "c": 12.986, "beta": 96.42}, "sites": [["Cu", "2a", 0, 0, 0], ["C", "4e", 0.1803, 0.1209, 0.7037], ["C", "4e", 0.2391, 0.0749, 0.6091], ["C", "4e", 0.2393, 0.1832, 0.2587], ["C", "4e", 0.3561, 0.2181, 0.5693], ["C", "4e", 0.3553, 0.0374, 0.2203], ["C", "4e", 0.4144, 0.0887, 0.126], ["O", "4e", 0.051, 0.7386, 0.0867], ["O", "4e", 0.1695, 0.6321, 0.426], ["N", "4e", 0.1759, 0.6244, 0.0523], ["N", "4e", 0.2395, 0.6862, 0.9703], ["H", "4e", 0.091, 0.0059, 0.7335], ["H", "4e", 0.1929, 0.1449, 0.332], ["H", "4e", 0.4006, 0.1769, 0.4959], ["H", "4e", 0.3995, 0.6156, 0.7636], ["H", "4e", 0.5083, -0.0209, 0.0971]], "relaxed_in": "r²SCAN+rVV10", "starting_structure": "a measured one from the Crystallography Open Database"}, "ground_state": {"method": "r²SCAN+rVV10", "program": "dft", "energy_above_hull_meV_per_atom": 466, "magnetic_order": "ferromagnetic", "kind_of_order_is_decided_in_this_method": false}, "notes_on_the_results": {"notes": ["Electrons, whose edge lies at Γ: 510 mₑ along b, 1200 at 7° from c and 2000 at 7° from the normal to the bc plane, with a harmonic mean of 910. Their density-of-states mass, that of one band with both spins which would hold as many carriers as all their valleys do, is 20.2 mₑ. At the edge's own wavevector, the next band of its spin lies 0.01 eV higher. Among the states within 0.1 eV of the edge, that vertical distance falls to zero. The other spin's edge lies about 0.83 eV higher.", "The gap of these bands, 1.76 eV, is well under HSE06's, 3.51, but HSE06 can overstate the gaps of such compounds, so either may be the nearer.", "The remaining notes are on the crystal's structure and ground state.", "Its volume ends 6% smaller than in the measured structure from which it began. The calculation leaves out thermal and zero-point expansion.", "The magnetic order is undecided, since the lowest states are too close to rank with confidence."], "on_the_method": {"known_error": "We have no test on magnets or on crystals of molecules or on bands as narrow as its electrons' and holes', whose masses depend strongly on the functional, and whose real carriers often hop as small polarons."}}, "run_times": {"this_property": ["r²SCAN+rVV10 single point with band energies, 5 runs (62 atoms, 72 k-points, spin-polarised): from 67 s (bands at 32 k-points) to 5.3 min (bands at 320 k-points) on 16 vCPUs (Intel Xeon), summing to 14 min.", "BoltzTraP2, band interpolation and Boltzmann transport (62 atoms, 10 bands, 101 irreducible k-points): 4 s on 4 vCPUs (AMD EPYC).", "Together these used 3.7 vCPU-hours."]}}